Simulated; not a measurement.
{"formula": "ZrSnGe2O7", "space_group": "C2", "property": "surface energy and band edges", "of": {"face": "(1 1 -1)", "terminations": ["O, with GeO at 0.43 Å beneath it as cut", "O, with GeO at 0.30 Å beneath it as cut"]}, "method": {"name": "r²SCAN on a slab", "program": "dft"}, "notes": ["The slab's two sides differ, so its energy and stress are their means, and any pair of numbers is in the order of the terminations.", "The slab is bare and stoichiometric. A learned potential (PET-OMat) chose its cut.", "The values leave out spin–orbit coupling.", "The remaining notes are on the crystal's structure and ground state.", "The gap in r²SCAN is typically 20 to 30% too narrow, by our tests."], "caution": "Some of these results are doubtful; see the notes after them.", "values": {"mean_surface_energy_J_per_m2": null, "ionisation_energy_eV": null, "electron_affinity_eV": null}, "structure": {"cell": {"a": 7.2, "b": 8.723, "c": 4.869, "beta": 100.3}, "sites": [["Zr", "2a", 0, 0, 0], ["Sn", "2a", 0, 0.4004, 0], ["Ge", "4c", 0.2196, 0.6837, 0.432], ["O", "2b", 0, 0.6179, 0.5], ["O", "4c", 0.1255, 0.1995, 0.2478], ["O", "4c", 0.1892, 0.849, 0.2248], ["O", "4c", 0.1984, 0.0336, 0.7517]], "relaxed_in": "r²SCAN", "starting_structure": "a calculated one from the Open Quantum Materials Database", "slab": {"atoms": 55, "thickness_A": 19.4, "surface_cell": {"a": 5.66, "b": 7.03, "gamma": 103.4}}}, "ground_state": {"method": "r²SCAN", "program": "dft", "energy_above_hull_meV_per_atom": 94, "magnetic_order": "none"}, "notes_on_the_results": {"notes": ["As cut, the slab has an electric field inside, from a polar cut or from charge that passes between its sides, and it wasn't relaxed. Another termination of this face needn't have one. Such a field tilts a slab's levels, and makes its energy depend on its thickness. So its figures are unreliable, and none is given as a value.", "The cut breaks 5.2 Ge–O (1.75 Å) and 2.6 Zr–O (2.05 Å) bonds per nm², besides 2.6 Sn–O (2.70 Å) contacts, for the two new faces together."], "on_the_method": {"known_error": "None applies, since it gives no value."}}, "run_times": {"this_property": ["The learned potential PET-OMat, first guess at the structure, which DFT may not use (11 atoms): 11 s on 4 vCPUs (AMD EPYC).", "The learned potential PET-OMat, screening and relaxations of candidate slabs, 5 runs (at most 128 atoms): from 1.9 min (1 face) to 7.4 min (12 faces) on 16 vCPUs (AMD EPYC), summing to 16 min.", "r²SCAN single point, 21 runs: from 17 s (33 atoms, 20 k-points, cell with vacuum) to 5.3 min (55 atoms, 80 k-points, cell with vacuum) on 16 vCPUs, summing to 31 min.", "r²SCAN single point, 7 runs: from 15 s (11 atoms, 84 k-points) to 57 s (33 atoms, 6 k-points, cell with vacuum) on 4 vCPUs, summing to 3.0 min.", "r²SCAN relaxation in a fixed cell, 4 runs (cell with vacuum): from 17 s (33 atoms, 8 k-points, 7 steps) to 3.0 min (110 atoms, 6 k-points, 11 steps) on 16 vCPUs, summing to 4.5 min.", "r²SCAN single point with band energies, 2 runs (cell with vacuum): 39 s (55 atoms, 15 k-points, bands at 22 k-points) and 2.3 min (110 atoms, 9 k-points, bands at 20 k-points) on 16 vCPUs (AMD EPYC).", "r²SCAN single point with band energies, 2 runs (11 atoms, bands at 1 k-point): 11 s (36 k-points) and 11 s (54 k-points) on 4 vCPUs (Intel Xeon).", "HSE06 single point with band energies (11 atoms, 36 k-points, bands at 5 k-points): 16 s on 16 vCPUs (Intel Xeon).", "HSE06 single point (33 atoms, 6 k-points, cell with vacuum): 38 s on 16 vCPUs (AMD EPYC).", "Together these used 15 vCPU-hours.", "These runs were for 7 cuts of its faces together."]}}